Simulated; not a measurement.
{"formula": "LiBrO4·H2O", "space_group": "C2/c", "property": "surface energy and band edges", "of": {"face": "(1 0 -1)", "termination": "O, with BrO2H at 1.47 Å beneath it as cut"}, "method": {"name": "r²SCAN on a slab, with HSE06 for the band edges that are marked so", "program": "dft", "known_error": "In our tests on ten faces, ionisation energies were on average 0.4 eV off in HSE06 and 0.8 in r²SCAN, and up to 1.1 and 1.7 too low (MgO), and seven faces' affinities 0.3 and 0.4 eV off on average, and up to 0.9 and 1.2; the surface energy is untested."}, "notes": ["The band edges are the crystal's own, and leave out the face's states in the gap.", "The cut isn't flat, but goes round some atoms.", "The slab is bare and stoichiometric. A learned potential (PET-OMat) chose its cut and starting positions, from which r²SCAN relaxed it, with its middle held. A reconstruction may have been missed.", "The remaining notes are on the crystal's structure and ground state.", "The gap in r²SCAN is typically 20 to 30% too narrow, by our tests."], "caution": "The crystal's structure or ground state is in some doubt; see the notes after the results.", "values": {"surface_energy_J_per_m2": 0.22, "ionisation_energy_eV": 8.95, "electron_affinity_eV": 4.72, "ionisation_energy_hse06_eV": 9.89, "electron_affinity_hse06_eV": 4.23, "gap_at_face_eV": 3.79, "filled_surface_states_above_valence_top_eV": 0.44, "tensile_surface_stress_averaged_over_directions_N_per_m": 0.2, "outer_atoms_move_out_from_slab_middle_A": {"O": -0.14}}, "structure": {"cell": {"a": 14.497, "b": 5.511, "c": 10.567, "beta": 111.68}, "sites": [["Li", "4c", 0.25, 0.25, 0], ["Li", "4e", 0, 0.5739, 0.25], ["H", "8f", 0.096, 0.4417, 1.0119], ["H", "8f", 0.1413, 0.3743, 0.441], ["Br", "8f", 0.1312, 0.058, 0.2123], ["O", "8f", 0.0634, 0.179, 0.6521], ["O", "8f", 0.0645, 0.3008, 0.158], ["O", "8f", 0.1209, 0.4572, 0.9386], ["O", "8f", 0.1715, 0.0557, 0.3779], ["O", "8f", 0.2239, 0.0621, 0.1619]], "relaxed_in": "r²SCAN", "starting_structure": "a measured one from the Crystallography Open Database", "slab": {"atoms": 180, "thickness_A": 24.6, "surface_cell": {"a": 5.51, "b": 14.44, "gamma": 90.0}}}, "ground_state": {"method": "r²SCAN", "program": "dft", "energy_above_hull_meV_per_atom": 171, "magnetic_order": "none"}, "notes_on_the_results": {"notes": ["The cut breaks 5.0 Li–O (2.15 Å) bonds per nm², besides 5.0 H···O (1.93 Å) hydrogen bonds, for the two new faces together.", "The remaining notes are on the crystal's structure and ground state.", "Learned potentials relaxed some other structures of this formula and put them higher, and DFT didn't calculate them, so one may still be lower."]}, "run_times": {"this_property": ["The learned potential PET-OMat, first guess at the structure, which DFT may not use (36 atoms): 14 s on 4 vCPUs (AMD EPYC).", "The learned potential PET-OMat, screening and relaxations of candidate slabs, 4 runs: from 8 s (at most 128 atoms) to 12 min (at most 128 atoms, 12 faces) on 16 vCPUs (Intel Xeon), summing to 20 min.", "r²SCAN relaxation in a fixed cell, 7 runs (cell with vacuum): from 75 s (144 atoms, 3 k-points, 9 steps) to 8.6 min (180 atoms, 20 k-points, 11 steps) on 16 vCPUs (Intel Xeon), summing to 22 min.", "r²SCAN single point, 11 runs: from 11 s (36 atoms, 40 k-points) to 7.0 min (180 atoms, 42 k-points, cell with vacuum) on 16 vCPUs, summing to 16 min.", "r²SCAN single point (36 atoms, 32 k-points): 13 s on 4 vCPUs (Intel Xeon).", "r²SCAN single point with band energies, 3 runs (cell with vacuum): from 3.8 min (216 atoms, 4 k-points, bands at 13 k-points) to 23 min (180 atoms, 42 k-points, bands at 17 k-points) on 16 vCPUs (Intel Xeon), summing to 31 min.", "r²SCAN single point with band energies, 2 runs (36 atoms, bands at 1 k-point): 13 s (16 k-points) and 15 s (20 k-points) on 4 vCPUs (Intel Xeon).", "HSE06 single point with band energies (36 atoms, 16 k-points, bands at 1 k-point): 22 s on 16 vCPUs (Intel Xeon).", "HSE06 single point, 3 runs (cell with vacuum): from 2.2 min (108 atoms, 3 k-points) to 4.8 min (144 atoms, 3 k-points) on 16 vCPUs, summing to 9.5 min.", "Together these used 26 vCPU-hours.", "These runs were for 3 cuts of its faces together."]}}